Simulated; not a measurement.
{"formula": "C3H8BrNPd", "space_group": "P2_1/c", "property": "refractive index and optical absorption", "method": {"name": "r²SCAN+rVV10 by independent particles, moved to HSE06's gap, without excitons, local fields, phonons or spin–orbit coupling", "program": "dft", "known_error": "In our tests on three crystals of molecules or rare-gas atoms the refractive index was 6 to 9% too high, partly because their relaxed cells are denser than the measured ones."}, "notes": ["The onsets rest on HSE06's gap, which is too narrow in such crystals, and leave out excitons, which lower a real edge and so take back much of that error, or reverse it. In our two tests, that gap lay 0.3 and 0.4 eV above the measured edge of absorption.", "Coordinates of k are in the reciprocal axes of the conventional cell.", "The remaining notes are on the crystal's structure and ground state.", "In a crystal of molecules, the gap in r²SCAN+rVV10 was typically 35 to 45% narrower than by G₀W₀ in our tests."], "values": {"refractive_index_at_long_wavelengths": 1.83, "electronic_permittivity": 3.34, "refractive_index_at_589_nm": 1.87, "refractive_index_at_589_nm_by_polarisation": {"at 53° from a": 1.75, "along b": 1.84, "at 26° from c": 2.02}, "birefringence_at_long_wavelengths": 0.233, "birefringence_at_589_nm": 0.272, "abbe_number": 25, "onset_of_direct_absorption_at_1_per_μm_eV": 4.51, "onset_above_band_gap_eV": 0.15, "onset_of_direct_absorption_at_10_per_μm_eV": 4.74, "direct_absorption_at_589_nm_per_μm": 0, "efficiency_of_an_ideal_solar_cell_0.5_μm_thick_by_direct_absorption_percent": 0.0}, "structure": {"cell": {"a": 5.877, "b": 11.173, "c": 10.171, "beta": 117.05}, "sites": [["N", "4e", 0.2595, 0.1463, 0.4178], ["H", "4e", 0.1574, 0.2185, 0.3588], ["H", "4e", 0.1775, 0.1154, 0.4806], ["H", "4e", 0.1873, 0.0707, 0.9855], ["H", "4e", 0.2112, 0.6473, 0.5427], ["H", "4e", 0.4409, 0.1732, 0.4869], ["H", "4e", 0.3018, 0.5829, 0.2237], ["H", "4e", 0.5382, 0.6267, 0.6926], ["H", "4e", 0.4837, 0.2092, 0.1836], ["Pd", "4e", 0.2761, 0.0166, 0.2696], ["C", "4e", 0.3451, 0.0357, 0.085], ["C", "4e", 0.3547, 0.5869, 0.6196], ["C", "4e", 0.5088, 0.1132, 0.1977], ["Br", "4e", 0.0667, 0.6396, 0.8566]], "relaxed_in": "r²SCAN+rVV10", "starting_structure": "a measured one from the Crystallography Open Database"}, "ground_state": {"method": "r²SCAN+rVV10", "program": "dft", "energy_above_hull_meV_per_atom": 161, "magnetic_order": "none"}, "notes_on_the_results": {"notes": ["Every transition is moved up by 1.14 eV, which makes the least direct gap 4.36 eV, as in HSE06. That is also its band gap, to within 0.02 eV.", "The transition across r²SCAN+rVV10's least direct gap, at a point near k = (0.17, 0, 0.13), is weak: its Kane energy 2|p|²/m is 0.03 eV, as a mean over polarisations. That is summed over the 2 transitions within about 0.03 eV of the lowest. The first transition at that point whose mean Kane energy is 1 eV or more lies 0.94 eV higher.", "The polarisations' onsets lie close together: their spread, from where one reaches 1 per μm to where all do, is 0.07 eV.", "Up to 11 eV, the mean ε₂, smoothed by 0.1 eV, has 5 peaks, of which the lowest in energy and the most prominent are 4.1 at 5.6 eV, 4.1 at 6.1 eV, 3.2 at 7.1 eV and 3.1 at 7.9 eV."]}, "run_times": {"this_property": ["HSE06 single point with band energies (56 atoms, 12 k-points, bands at 8 k-points): 75 s on 16 vCPUs (Intel Xeon).", "r²SCAN+rVV10 single point with independent-particle optics (56 atoms, 36 k-points, 18-point k-mesh for the optics, 261 bands, k·p interpolation between the k-points): 43 s on 16 vCPUs (AMD EPYC).", "r²SCAN+rVV10 single point with independent-particle optics (56 atoms, 36 k-points, 1 k-point for the optics, 100 empty bands): 22 s on 16 vCPUs (AMD EPYC).", "Together these used 37 vCPU-minutes."]}}